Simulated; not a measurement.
{"formula": "K2TlIrBr6", "space_group": "R-3", "property": "Mössbauer parameters", "of": {"nucleus": "193Ir"}, "method": {"name": "r²SCAN+rVV10", "program": "dft", "known_error": "These runs use's own PAW data, which differ from the ground state's."}, "notes": ["Spin–orbit coupling is left out, which can move the gradients at and beside Tl and Ir. In our tests it moved some heavy elements' by next to nothing, and Bi's in Bi₂Se₃ by over half.", "The remaining notes are on the crystal's structure and ground state.", "In our tests on compounds of Rh, Ir, Pd, Pt or Au with oxygen or a halogen, the gap in r²SCAN+rVV10 was typically 30 to 50% narrower than HSE06's, which may itself be too wide.", "With spin–orbit coupling a gap in r²SCAN+rVV10 is usually too narrow, so it needn't be nearer the real one than the gap without."], "structure": {"cell": {"a": 7.998, "c": 17.374}, "sites": [["K", "6c", 0, 0, 0.2598], ["Tl", "3a", 0, 0, 0], ["Ir", "3b", 0, 0, 0.5], ["Br", "18f", 0.0476, 0.2777, 0.5817]], "relaxed_in": "r²SCAN+rVV10", "starting_structure": "a calculated one from the Alexandria database"}, "values": {"sites": {"Ir": {"isomer_shift_mm_per_s": -2.0, "quadrupole_splitting_mm_per_s": -0.22, "Vzz_1e21_V_per_m2": -1.42, "asymmetry": 0, "Vzz_axis": "along c"}}}, "ground_state": {"method": "r²SCAN+rVV10", "program": "dft", "energy_above_hull_meV_per_atom": 44, "magnetic_order": "none"}, "notes_on_the_results": {"notes": ["The parameters are for atoms at rest. Velocities are for the γ ray of 73 keV. The splitting has the sign of eQVzz, for the ground level's tabulated quadrupole moment Q of +751 mb (Stone, IAEA, INDC(NDS)-0833, 2021).", "By Löwdin's projections in the DFT code, Ir's d orbitals hold 7.80 electrons, and dxy + dx²−y² − (dxz + dyz)/2 − dz² is −0.04, with z along the axis of Vzz. These counts move charge from anions to cations, so they compare only between sites with like neighbours, and to about 0.03 electron. A positive imbalance makes Vzz more positive, but uneven p orbitals, which aren't counted, often outweigh it.", "The isomer shift is against Ir metal, from the density at the nucleus by a straight line that is fitted to the measured shifts of 7 sites. So few sites make the known error itself unsure, and five of them are complex ions, which we calculated in salts of our own choice."]}, "run_times": {"this_property": ["r²SCAN+rVV10 single point with electric field gradients (10 atoms, 5×5×5 k-mesh): 27 s on 4 vCPUs (Intel Xeon).", "r²SCAN+rVV10 single point (10 atoms, 5×5×5 k-mesh): 11 s on 4 vCPUs (AMD EPYC).", "Together these used 2.5 vCPU-minutes."]}}